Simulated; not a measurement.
{"formula": "K2Np2PuS6", "space_group": "C2/m", "property": "band gap", "method": {"name": "HSE06, without phonons or spin–orbit coupling", "program": "The DFT code, with its own PAW data", "known_error": "We have no test on such magnets, and in our tests on four magnetic dioxides of actinides HSE06 missed the measured gap by 0.3 eV on average."}, "notes": ["HSE06 with spin–orbit coupling isn't set up here for magnets.", "Spin–orbit coupling, which is left out, splits a partly filled f shell, and may change this gap markedly.", "The remaining notes are on the crystal's structure and ground state.", "A partly filled 5f shell has several states in r²SCAN, and a calculation can end in one that is up to 0.1 eV per atom above the lowest, with another gap and another ranking of the magnetic orders.", "The ground state's moments on neptunium and plutonium are the spins alone, without the orbital moments that spin–orbit coupling brings. The real moments on neptunium and plutonium, and their order, may be quite different, or they may vanish.", "r²SCAN puts the filled 5f levels of neptunium and plutonium too high and the empty ones too low, which can close a gap, and then makes its magnetic order unreliable.", "r²SCAN+rVV10 can give a metal moments that are too large, or that the real one lacks, and can choose the wrong order."], "caution": "The crystal's structure or ground state is in some doubt; see the notes after the results.", "values": {"band_gap_eV": 1.17, "gap_type": null, "least_direct_gap_eV": null, "band_gap_with_spin_orbit_eV": null}, "structure": {"cell": {"a": 7.046, "b": 12.242, "c": 7.7, "beta": 107.82}, "sites": [["K", "4g", 0, 0.1673, 0], ["Np", "4h", 0, 0.3347, 0.5], ["Pu", "2c", 0, 0, 0.5], ["S", "4i", 0.2609, 0, 0.3008], ["S", "8j", 0.2299, 0.1674, 0.6989]], "relaxed_in": "r²SCAN+rVV10", "starting_structure": "a calculated one from the Alexandria database"}, "ground_state": {"method": "r²SCAN+rVV10", "program": "dft", "energy_above_hull_meV_per_atom": 32, "band_gap_eV": 0.0, "band_gap_with_spin_orbit_eV": 0.0, "magnetic_order": "ferromagnetic", "kind_of_order_is_decided_in_this_method": false}, "notes_on_the_results": {"notes": ["By itself the majority spin has a gap of 1.17 eV, and the minority spin one of 4.06.", "The band edges were sought over the whole zone, but the least direct gap wasn't.", "HSE06's state is the lowest that the DFT code found in a search among other orbitals, spin states and valences, in the ground state's cell and magnetic order.", "It lies 15 meV per atom below the state that HSE06 reaches without a search, which over the whole zone has no gap, or one under 0.05 eV.", "Atoms of Np whose moments are alike in size in r²SCAN+rVV10, at about 3.43 μB, have from 3.21 to 3.71 μB in it.", "Its electrons have less symmetry than the structure, which wasn't relaxed in that state.", "A distortion would probably widen the gap.", "The search can miss a lower state, and doesn't try orders of the charges or orbitals that need a larger cell.", "The gap is from a k-mesh of 48 points, and changes by under 1% on one of 144.", "The structure was relaxed as a metal's, since r²SCAN+rVV10 leaves it no gap.", "The remaining notes are on the crystal's structure and ground state.", "The magnetic order is undecided, since the lowest states are too close to rank with confidence."]}, "run_times": {"this_property": ["HSE06 single point (11 atoms, 48 k-points, spin-polarised): 88 s on 16 vCPUs (Intel Xeon).", "HSE06 search for a lower state of the electrons (11 atoms, 48 k-points, spin-polarised): 19 min on 16 vCPUs (Intel Xeon).", "HSE06 single point with a search for the band edges (11 atoms, 48 k-points, spin-polarised): 1.7 min on 16 vCPUs (Intel Xeon).", "HSE06 single point with a search for the band edges, on a denser k-mesh (11 atoms, 144 k-points, spin-polarised): 4.0 min on 16 vCPUs (Intel Xeon).", "HSE06 single point, repeated for the band edges of the state without a search (11 atoms, 48 k-points, spin-polarised): 4.0 min on 16 vCPUs (Intel Xeon).", "HSE06 single point for the band edges of the state without a search (11 atoms, 48 k-points, spin-polarised): 2.0 min on 16 vCPUs (Intel Xeon).", "Together these used 8.4 vCPU-hours."]}}